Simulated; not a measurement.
{"formula": "Na2IrO3", "space_group": "C2/m", "property": "relaxed structure and ground state", "method": {"name": "PBE+D3", "program": "dft", "in_general": "The crystal is relaxed with density functional theory in a plane-wave PAW code, using PBE+D3, with spin. That is PBE, a GGA functional, with the D3(BJ) correction for dispersion forces. DFT starts from a learned potential's guess (PET-MAD or PET-OMat) where that lies near the starting structure, and from the starting structure too where the guess goes far. A few collinear magnetic orders are tried wherever a moment survives, and the relaxation keeps the starting symmetry unless such an order lowers it. All this is at 0 K, for perfectly ordered crystals, without zero-point energy, spin–orbit coupling or a Hubbard U.", "caveats": ["The ground state's runs didn't search the filling of the open d or f shell, so a state of lower energy, perhaps with a gap, may have been missed."]}, "caution": "Some of these results are doubtful; see the notes after them.", "values": {"volume_Å3_per_atom": 11.29, "density_g_per_cm3": 7.02, "formation_energy_eV_per_atom": -1.258, "band_gap_eV": 0.0, "magnetic_order": "ferromagnetic", "net_spin_moment_μB_per_formula_unit": 1.0, "largest_atomic_spin_moment_μB": 0.45}, "structure": {"cell": {"a": 5.483, "b": 9.459, "c": 5.545, "beta": 109.6}, "sites": [["Na", "2a", 0, 0, 0], ["Na", "2d", 0, 0.5, 0.5], ["Na", "4g", 0, 0.3409, 0], ["Ir", "4h", 0, 0.1669, 0.5], ["O", "4i", 0.2052, 0, 0.7094], ["O", "8j", 0.246, 0.1842, 0.2935]], "relaxed_in": "PBE+D3", "starting_structure": "a calculated one from the Materials Project", "before_relaxation": {"space_group": "C2/m", "cell": {"a": 5.477, "b": 9.47, "c": 5.533, "beta": 109.67}, "sites": [["Na", "2a", 0, 0, 0], ["Na", "2d", 0, 0.5, 0.5], ["Na", "4g", 0, 0.3405, 0], ["Ir", "4h", 0, 0.1669, 0.5], ["O", "4i", 0.204, 0, 0.709], ["O", "8j", 0.2453, 0.1843, 0.2928]]}}, "notes_on_the_results": {"notes": ["Relaxed Na₂IrO₃: space group C2/m, 12 atoms in the primitive cell, 11.29 Å³ per atom, 7.02 g/cm³", "Neighbours: Na1 has 6 O (2 at 2.25 and 4 at 2.46 Å) [NaO₆ octahedron, angles 80 to 100°]. Na2 has 6 O at 2.28 Å [NaO₆ octahedron, angles 81 to 99°]. Na3 has 6 O (2 at 2.28, 2 at 2.39 and 2 at 2.48 Å) [NaO₆ octahedron, angles 78 to 102°]. Ir has 6 O (2 at 2.04, 2 at 2.05 and 2 at 2.06 Å) [IrO₆ octahedron, angles 79 to 95°]. O1 has 2 Ir at 2.06 Å and 4 Na (1 at 2.25, 1 at 2.28 and 2 at 2.39 Å). O2 has 2 Ir at 2.04 and 2.05 Å (101° apart) and 4 Na (2 at 2.28, 1 at 2.46 and 1 at 2.48 Å). The shortest Na–Na distance is 3.01 Å, Na–Ir 3.15 Å and Ir–Ir 3.16 Å.", "Formation energy: −1.258 eV per atom, from bcc Na (space group Im-3m), fcc Ir (space group Fm-3m) and O₂ molecules.", "Magnetism: undecided, since the lowest states are too close to rank with confidence. One has opposed spins and no net moment, and the results here are for another, which is ferromagnetic, with a net moment of 1.00 μB per formula unit (μ₀M = 0.172 T). The moments within atomic spheres, whose radii are about 0.4 of each atom's shortest bond and so grow with it, are Ir 0.45, O1 0.10, O2 0.11 μB.", "This is the lowest state found from 14 collinear starts. On the structure relaxed from parallel spins, rougher runs with fewer k-points give the states these energies in meV per Ir, by the share of Ir–Ir pairs that are opposed: parallel, 0; none at 3.16 Å and all at 5.53 Å, +0.2; 1/3 at 3.16 Å and all at 5.53 Å, +23; 1/3 at 3.16 Å and none at 5.53 Å, +24. With the full k-points, and relaxed only where that promised a gain, the best other state lies 0.1 meV per Ir higher. The list leaves out further states, from +25 up.", "Band gap (PBE+D3): none, so it is a metal. The density of states at the Fermi level, averaged over about 0.1 eV, is 0.57 per eV per atom. Its spin polarisation is 98%, in favour of the minority spin. It is a half-metal: the majority spin has a gap of 1.87 eV, with the Fermi level 0.10 eV above the gap's lower edge."]}, "run_times": {"this_calculation": ["PBE+D3 single point, 8 runs (12 atoms): from 6 s (135 k-points, light settings) to 9 s (180 k-points, spin-polarised, light settings) on 4 vCPUs (AMD EPYC), summing to 62 s.", "PBE+D3 single point, 14 runs (spin-polarised): from 4 s (24 atoms, 80 k-points, light settings) to 23 s (24 atoms, 96 k-points, light settings) on 16 vCPUs (AMD EPYC), summing to 2.5 min.", "PBE+D3 relaxation (12 atoms, 288 k-points, spin-polarised, 6 steps): 10 s on 16 vCPUs (AMD EPYC).", "PBE+D3 single point (12 atoms, 135 k-points, spin-polarised, light settings): 22 s on 4 vCPUs (AMD EPYC).", "PBE+D3 single point with band energies, 3 runs (12 atoms, 810 k-points, spin-polarised): from 16 s (bands at 476 k-points) to 22 s (bands at 10 k-points) on 16 vCPUs (AMD EPYC), summing to 55 s.", "s-dftd3, D3 dispersion energies at several volumes (12 atoms): 2 s on 4 vCPUs (AMD EPYC).", "Together these used 63 vCPU-minutes."]}}